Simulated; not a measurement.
{"film": "amorphous In–Ga–Zn oxide (In:Ga:Zn = 1:1:4)", "defect": "one added H", "method": "Plane-wave PAW DFT in VASP 6.6.1, with the potentials In_d, Ga_d_GW, Zn, O and H, at 450 eV, in a periodic amorphous cell of about 72 metal atoms, made self-consistent at the one k-point (¼, ¼, ¼). Each run begins with a rough one in PBEsol, which in a charged cell gives a BRMIX warning, as it starts from neutral atoms. Every run is a single point at a structure that r²SCAN relaxed in our DFT code, in a cell that a learned potential had quenched. A defect's structure is a minimum from a search about one site. It needn't be the lowest there, nor its charge the stable one. The cell has one defect for about 100 O, and a uniform background cancels any charge. Its O are matched to the perfect film's by the least movement, which also names any vacant site, and a distance from the defect is from the nearest of that site and its H. r²SCAN and LAK are meta-GGAs, and HSE06 is a screened hybrid. A shift is a core electron's binding energy, as XPS sees it, less its element's mean in the perfect cell. An initial-state shift has no hole, and is that of the depth of r²SCAN's 1s level, for the metals too. A shift with the hole comes from the cost in total energy of taking an electron from one atom's O 1s, In 3d, Ga 2p or Zn 2p shell and out of the cell, while the valence electrons relax, without spin, and the atoms and the other core electrons are held. That cost less the 1s level's depth is set against its mean over eight O, or two atoms of that metal, drawn at random from the perfect cell, and the difference is added to the initial-state shift. A defect's cell is aligned with the perfect one on the levels of the half of the atoms that lie furthest from the defect. The atoms described are any hydroxyl's O, the nearest metal to any H on metal and, where electrons are trapped, the nearby metal or pair of metals whose spheres gain most s electrons in r²SCAN. Beside an H, those must also match the metals that hold the electrons in our DFT code. If that leaves no O or no metal, the most changed one is added, which is that within 4 Å whose 1s level the defect moves most, up or down. In, Ga and Zn count as bonded to O within 2.65, 2.35 and 2.5 Å, and to H within 2.45, 2.2 and 2.25, and H to O within 1.3.", "film's_making": "The film is modelled by 6 cubic, periodic and stoichiometric cells of 156 atoms, with no surface and no hydrogen of their own. A learned potential cooled each from a melt, at 10 K/ps from 1,900 to 700 K, at no pressure. 2 more of this film's cells were dropped for beginning to crystallise. r²SCAN relaxed the cells to zero pressure, though a cube keeps a shear stress of about 1 GPa, and aged them: it put a vacancy (neutral, and +2) or a proton at each O, or a hydride beside each metal atom, relaxed, undid that and relaxed again, and kept any form that was over 0.04 eV lower with no O–O or metal–metal bond. A wider search can still find lower ones. A sputtered or ALD film isn't made so, and its structure may differ.", "known_errors": "An initial-state shift can have the wrong sign beside a defect: in our first 450 or so defects, r²SCAN's hole added 0.4 to 1.0 eV at a hydroxyl, and took 0.3 to 1.0 eV from a metal with trapped electrons, 0.2 ± 0.1 from a hydride's metal and 0.1 ± 0.2 from an O beside a vacancy. Beside a charged defect that was alone, with no free carriers, the shifts would be roughly 0.2 eV higher for each positive charge and lower for each negative one, which can be 100% of them, and that isn't added. The few drawn atoms leave the zero of the shifts with a hole unsure by about 0.04 eV, or 8% of a shift of 0.5 eV. In five defects' cells, a cutoff of 600 eV or four k-points moved r²SCAN's shifts by at most 0.01 eV, or 2% of their mean size. Between gases, such shifts were within about 5% of those of PySCF with all electrons, though each metal had only two or three gases. No larger cell was tried, and no second code has repeated a film.", "lab_check": "Against hydroxyls' measured O 1s shifts in eight crystalline hydroxides and oxyhydroxides, r²SCAN's were 14% (0.16 eV) off on average, mostly too small, which passes our bar of 25%. LAK's and HSE06's were 12% off. In amorphous InGaZnO₄, ZnGa₂O₄ and ZnAl₂O₄, seven separations of O 1s from a metal's line, less the same in that metal's own oxide, were 92% (0.23 eV) off in r²SCAN, which misses that bar, though the sources themselves scatter by 0.1 to 0.3 eV. The shifts of metal–metal bonds in GaSe and InSe had the right sign and were 33% too small, but are too few for a test. No shift at a vacancy or a hydride was checked.", "series": "XPS shifts: added H atoms in amorphous In–Ga–Zn oxide (In:Ga:Zn = 1:1:4)", "cell": {"name": "cell 1, site 131", "atoms_with_no_defect": "In12 Ga12 Zn48 O84", "side_Å": 12.49, "film's_density_g/cm³": 5.7}, "charge": "−1", "hydrogen_is": "H on metal", "atoms_within_4_Å_of_the_defect_or_described_below,_by_their_numbers_in_this_cell,_xyz_in_Å": "H 156: 0.00 0.00 0.00; Zn 50: 0.24 0.30 -1.61; Zn 67: -1.74 0.57 0.00; Zn 41: -0.79 -2.25 0.48; O 108: -0.02 -1.39 2.01; Zn 27: 1.49 2.14 0.25; Zn 24: 1.70 -0.50 1.94; O 120: -1.15 1.76 -1.60; O 76: -2.22 -1.41 -0.64; O 150: 1.98 1.29 -1.43; O 109: -1.68 1.41 1.79; O 89: 1.93 1.43 1.99; O 110: 0.80 -1.08 -2.83; Zn 34: -0.95 -0.07 2.99; O 90: 0.65 -3.06 -0.72; O 131: 3.14 -1.05 0.61; O 112: 0.15 3.51 0.41; Zn 33: 2.24 -2.79 0.35; Zn 70: 3.47 0.13 -0.95; Ga 19: -1.17 3.20 1.66; O 91: -3.74 0.88 -0.34; Zn 36: -0.66 3.66 -1.42; In 7: -2.15 -2.05 -2.66", "about_this_form": ["This form came from a search for H on metal, which usually isn't the lowest at this charge: in r²SCAN a hydroxyl beside a metal–metal bond is often lower."], "atoms": [{"line": "O 1s of atom 108", "is": "the most changed O within 4 Å", "neighbours_(and_how_many_O_each_metal_has)": "Zn at 1.89 Å (4 O), Zn at 1.92 Å (4 O), Zn at 1.94 Å (4 O)", "from_the_defect_Å": 2.44, "in_the_perfect_film": "Zn at 1.93 Å (4 O), Zn at 1.95 Å (4 O), Zn at 1.98 Å (4 O), Zn at 2.25 Å (5 O)", "moved_from_there_Å": 1.0, "initial-state_shift_in_r²SCAN_eV": -0.59, "of_which_the_change_from_the_perfect_film_eV": -0.7, "shift_with_the_hole_eV": {"r²SCAN": -0.71, "LAK": -0.73, "HSE06": -0.75}}, {"line": "Zn 2p of atom 50", "is": "the nearest metal to an H on metal", "neighbours": "O at 1.92, 2.01 and 2.01 Å; H at 1.66 Å; nearest metal Zn at 2.57 Å", "from_the_defect_Å": 1.66, "in_the_perfect_film": "O at 1.87, 1.87 and 2.00 Å; nearest metal Ga at 2.83 Å", "moved_from_there_Å": 0.37, "initial-state_shift_in_r²SCAN_eV": 0.59, "of_which_the_change_from_the_perfect_film_eV": -0.53, "shift_with_the_hole_eV": {"r²SCAN": 0.21, "LAK": 0.16, "HSE06": 0.2}}], "other_atoms_within_4_Å": {"columns": "the atom (and its neighbours), its distance from the defect in Å, its initial-state shift in r²SCAN, and the change in that from the perfect film, in eV", "rows": ["Zn 67 (4 O and 1 H, was 5 O) 1.83 0.38 0.21", "Zn 41 (4 O) 2.43 -0.34 -0.14", "Zn 27 (4 O) 2.62 -0.06 -0.01", "Zn 24 (4 O) 2.63 -0.21 -0.06", "O 120 (Zn4) 2.64 -0.39 -0.63", "O 76 (InZn3) 2.70 0.19 -0.01", "O 150 (GaZn3) 2.76 0.58 -0.14", "O 109 (GaZn3) 2.83 0.22 0.20", "O 89 (Zn4) 3.12 0.04 0.03", "O 110 (GaZn2) 3.13 0.06 -0.18", "Zn 34 (4 O) 3.14 -0.05 -0.24", "O 90 (InZn3) 3.21 -0.27 -0.05", "O 131 (Zn4) 3.36 0.28 -0.01", "O 112 (GaZn3) 3.53 0.24 -0.03", "Zn 33 (4 O) 3.59 -0.06 0.02", "Zn 70 (4 O) 3.60 0.23 0.02", "Ga 19 (4 O) 3.79 0.18 0.08", "O 91 (InZn3) 3.86 0.14 0.03", "Zn 36 (4 O) 3.98 0.12 -0.19", "In 7 (5 O) 3.99 0.04 0.02"]}, "initial-state_shifts_in_r²SCAN_of_the_cell's_84_O": {"mean_change_from_the_perfect_film_of_the_11_within_4_Å_eV": -0.14, "greatest_eV": {"here": 0.8, "at_the_same_sites_in_the_perfect_film": 0.8}, "number_over_+0.8_eV": {"here": 0, "at_the_same_sites_in_the_perfect_film": 1}}, "rough_addition_to_the_shifts_beside_the_defect_if_it_were_alone,_with_no_background_or_free_carriers,_as_a_point_charge_in_the_film's_calculated_static_permittivity_eV": -0.22, "mean_seconds_for_one_hole_on_16_vCPUs,_with_the_last_two_starting_from_r²SCAN's_orbitals": {"the start in PBEsol": 272, "r²SCAN": 422, "LAK": 486, "HSE06": 2993}, "run_times": ["r²SCAN ground state, with core levels and field gradients, in VASP, 2 runs (156 to 157 atoms): 739 to 817 s each on 16 vCPUs (AMD EPYC).", "single points with a core hole in r²SCAN, then LAK, then HSE06, in VASP, 2 runs (157 atoms): 3,987 to 4,363 s each on 16 vCPUs (AMD EPYC).", "LAK ground state, with core levels and field gradients, in VASP (157 atoms): 557 s on 16 vCPUs (Intel Xeon).", "HSE06 ground state, with core levels and field gradients, in VASP (157 atoms): 3,390 s on 16 vCPUs (AMD EPYC)."]}